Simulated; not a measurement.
{"formula": "Sr2TiO4", "space_group": "I4/mmm", "property": "the optical frequencies, with the atoms that move in each", "method": {"name": "lattice dynamics at Γ, starting from the crystal as relaxed in BLYP", "program": "our DFT code", "run_in": "BLYP", "as_run": ["Our DFT code calculated the vibrations at Γ by perturbation theory in BLYP, for the relaxed crystal."], "in_general": "The harmonic frequencies at the zone centre of the primitive cell are calculated in the ground state's own method and magnetic order, for a metal or an insulator. They leave out the longitudinal shift, anharmonicity and the rest of the zone, so they can't show that a crystal is stable. Against 15 or more crystals' measurements, r²SCAN's and HSE06's highest frequency was typically 2 or 3% off, more if soft. Our DFT code gives the force constants, or VASP the forces on displaced atoms, from which our own scripts take them. The scripts impose the crystal's symmetry and the acoustic sum rule, and find the modes."}, "notes": ["Our DFT code calculated the vibrations at Γ by perturbation theory in BLYP, for the relaxed crystal."], "caution": "Some of these results are doubtful; see the notes after them.", "values": {"lowest_optical_vibration_at_Γ_in_cm⁻¹": -11, "highest_vibration_at_Γ_without_the_longitudinal_shift_in_cm⁻¹": 524}, "structure": {"cell": {"a": 3.956, "c": 12.779}, "sites": [["Sr", "4e", 0, 0, 0.3543], ["Ti", "2a", 0, 0, 0], ["O", "4c", 0, 0.5, 0], ["O", "4e", 0, 0, 0.158]], "relaxed_in": "BLYP", "starting_structure": "a measured one from the Crystallography Open Database"}, "notes_on_the_results": {"notes": ["Optical vibrations at Γ in cm⁻¹, each with the element that has the largest share of its kinetic energy: 11i (×2, 70% O), 103 (×2, 99% Sr), 151 (×2, 57% Ti), 190 (99% Sr), 191 (41% O), 218 (×2, 97% O), 264 (×2, 99% O), 291 (100% O), 306 (51% Ti), 468 (88% O), 500 (×2, 100% O), 524 (99% O). In a polar crystal these are the transverse frequencies.", "The lowest frequency is too near zero to tell whether the crystal would distort, since for such a vibration a real one under 45 cm⁻¹ can't be told from an imaginary one.", "By site, the lowest vibration's kinetic energy is 39% O2, 31% O1 and 25% Ti.", "With an imaginary vibration, no element's frequency in step with its copies is given, nor the root mean square of all."], "on_the_method": {"caveats": ["The lowest frequency is too near zero to tell whether the crystal would distort, since for such a vibration a real one under 45 cm⁻¹ can't be told from an imaginary one."]}}, "run_times": {"this_calculation": ["Our DFT code, BLYP DFPT Γ-point phonons with their ground state (7 atoms, 147 k-points): 39 s on 4 vCPUs (Intel Xeon)."]}}